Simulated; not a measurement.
{"formula": "Sr2PdSn6", "space_group": "P-3m1", "property": "optical response and colour of a metal", "method": {"name": "r²SCAN", "program": "dft", "known_error": "In our tests on 21 metals, its reflectance near 633 nm missed the measured one by 4 percentage points in the median, but by 19 to 28 in copper, TiN and AuAl₂, and in an earlier test by 38 in VN."}, "notes": ["The spectrum is that of independent particles, without local fields or spin–orbit coupling. The free electrons' damping isn't calculated, but taken as 0.1 eV. The transitions between bands are smeared by 0.1 eV, and their lifetimes, which would smooth peaks and dips, are left out.", "A reflectance is a flat surface's at normal incidence, and the colour is that of its mirror reflection in daylight. They and ε are means over polarisations. The film is free-standing and has that mean ε, and the sunlight is AM1.5G. The sphere is far smaller than the wavelength, and a value for a range is a mean over photon energy. The dip is the lowest clear local minimum from 390 to 750 nm, and its place is only rough.", "The lowest plasmon is taken as the first energy at which ε₁ rises through zero with an ε₂ under 2, or under 5 if that zero is sharp. The strongest peak of energy loss can lie far higher. Over 8 eV ε₁ often grazes zero, so the plasmon can be many eV wide, and another zero could have counted. Its energy hasn't been tested against measurement.", "The remaining notes are on the crystal's structure and ground state.", "r²SCAN puts grey tin, the reference for Sn, about 0.1 eV per atom too far below white tin, the metal (against the real difference in Mehl et al., arXiv:2010.07168). So a metal's formation energy can be about 0.1 eV too high for each Sn atom, as our fit to measured intermetallics also finds, with a wide scatter. That changes its energy above the hull only where elemental Sn is a competing phase."], "structure": {"cell": {"a": 6.777, "c": 6.105}, "sites": [["Sr", "2d", "1/3", "2/3", 0.1634], ["Pd", "1a", 0, 0, 0], ["Sn", "6i", 0.1717, 0.8283, 0.6873]], "relaxed_in": "r²SCAN", "starting_structure": "a calculated one from the Alexandria database"}, "values": {"unscreened_plasma_energy_of_free_electrons_eV": 4.9, "least_unscreened_plasma_energy_over_polarisations_eV": 3.9, "polarisation_of_plasmon_and_onset": "across c", "lowest_plasmon_eV": 12.58, "interband_onset_eV": null, "reflectance_percent": {"450 nm": 65, "550 nm": 62, "633 nm": 61, "650 nm": 60}, "permittivity_at_633_nm": {"ε1": -5.3, "ε2": 21}, "dip_in_reflectance": {"wavelength_nm": 670, "reflectance_percent": 60}, "interband_ε2": {"0.5 eV": 91, "0.75 eV": 60, "1 eV": 36, "1.25 eV": 33, "1.5 eV": 25, "2 eV": 20, "3 eV": 12, "5 eV": 5.4}, "plasmonic_quality_−ε1/ε2_at_633_nm": 0.26, "colour_CIELAB": {"L*": 83, "a*": -1, "b*": -1, "C*": 2}, "sunlight_absorbed_by_an_opaque_piece_percent": 34, "daylight_through_a_10_nm_film_percent": 22, "width_of_hyperbolic_range_eV": 0.0, "absorption_of_a_small_sphere_in_water_um2_per_um3": {"400 to 700 nm": 14, "700 to 1350 nm": 4.7}, "mean_interband_ε2_from_800_to_2500_nm": 45}, "ground_state": {"method": "r²SCAN", "program": "dft", "energy_above_hull_meV_per_atom": 46, "magnetic_order": "none"}, "notes_on_the_results": {"notes": ["The free electrons' plasma energy is 4.90 eV (5.3 across c and 3.9 along c). The plasmon is given for light polarised across c, where the crystal conducts best. With the transitions between bands, the lowest plasmon lies at 12.58 eV, where that polarisation's ε₁ rises through zero and ε₂, with the free electrons' part, is 0.46.", "For light polarised across c, the ε₂ of the transitions between bands is already over 1 at 0.3 eV, the lowest energy that is looked at, so no onset is given. A clear window, in which it stays under 1 just above the plasmon, is looked for only where the plasmon lies under 5 eV.", "At 633 nm, by axis, ε is −13 + 23i across c and 10 + 16i along c. Depending on the polarisation, it reflects 68% across c and 45% along c, a contrast of 23 points.", "The absorption of a small sphere of it in water has no strong, clear peak between 0.5 and 5 eV, but rises to 94 μm² per μm³ by 5 eV. The sphere's plasmon needs ε₁ near −3.5 and a small ε₂.", "From 1.19 eV to 2.68 eV, ε₁ is negative for one polarisation and positive for another. But to count as hyperbolic it has to be larger in size than ε₂ in both, and no such range is 0.05 eV wide. Within that stretch it comes nearest at 2.03 eV, where ε is −13 + 22i across c and 11 + 18i along c."]}, "run_times": {"this_property": ["r²SCAN single point with independent-particle optics (9 atoms, 336 k-points, 144 bands, k·p interpolation between the k-points): 2.5 min on 4 vCPUs (AMD EPYC)."]}}